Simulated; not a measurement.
{"series": "2 F at the O vacancy of amorphous SiO₂ in a stack of amorphous SiO₂ on amorphous InGaZnO₄ (model 2), by its depth at interface 1, amorphous InGaZnO₄ under amorphous SiO₂", "what_changes": "its depth, and with it the local bonds and strain, which differ from site to site", "about": "These values are gathered from the members' own records, and the series may have further members that aren't given here. A pair of members is compared in the methods that have both. The methods disagree on it if two put it in opposite orders, each by more than any stated margin, and it's otherwise too close to tell if one is within that margin. Signs are counted likewise. A percentage is null where the mean size is within the margin. Agreement between methods doesn't show that they're right.", "quantities": [{"quantity": "the binding energy against the free atoms or radicals, in eV, with the Fermi level at mid-gap in amorphous InGaZnO₄", "methods_and_checks": ["Plane-wave PAW DFT, with waves that fade out about a cutoff of 510 eV and end at 561, the one k-point (¼, ¼, ¼) and 0.01 eV of Gaussian smearing. The meta-GGA r²SCAN and the screened hybrid HSE06 each relaxed all the atoms, at a fixed lattice. The learned potential PET-MAD proposed the forms. Each defect is in its lowest held charge, and a group such as OH is whole unless a note says otherwise. A layer's band edges are calculated apart, in the same functional on a k-mesh, and lined up by the potential at its inner atoms. They are the bulk material's, and lack a thin layer's confinement, though a monolayer's are those of the lone sheet. A crystal's have r²SCAN's shift from spin–orbit coupling, which nothing else has, and a glass's lie in the tails of its bands. Against 10 measured activation energies of H₂'s reaction with dangling bonds and of the H's loss, with zero-point terms, HSE06 was 0.35 eV off on average (16% of their size). That missed our marks, but beat predicting no change between like cases. The others' mean misses were: HISS 0.36 eV (17%), r²SCAN 0.39 eV (18%). At the Si and Ge of a channel, its barriers counted from H₂ in the gas were on average 0.33 eV too low (21%), and its energies to free an H atom 0.48 eV too high (18%). Some of the measured barriers count from H₂ dissolved in the oxide, which could move that first error by 0.1 eV (6%) either way. Those are all in Si, SiGe, SiC or SiO₂, and no other material's, passivant's or step's energy was checked. r²SCAN's anharmonic X–H stretches were on average 2.6% from 12 measured ones, some of them on free surfaces. That failed our check, as it did no better between like cases than predicting no change. Against 10 measured levels of dangling bonds at Si and SiC under SiO₂, HSE06 was 0.58 eV off on average (28% of the gap). That failed our check, as it did no better between like cases than predicting no change. On Si its +1/0 levels were on average 0.31 eV too low (28%), and its 0/−1 levels 0.13 eV too high (12%). On SiC those of a C adatom over a second-layer C, which may not be the measured centre, were 2.01 eV too high (62%). Against 46 measured levels of main-group defects in bulk crystals, placed in the middle of such stacks' channels, HSE06 gave a value for 43, and was 0.13 eV off on average (7% of the gap). That missed our marks, but beat predicting no change between like cases. Against 24 measured levels of transition metals placed likewise, HSE06 was 0.18 eV off on average (13% of the gap). That passed our check. Against 9 measured levels in insulators, which are less surely assigned, HSE06 gave a value for 7, and was 0.54 eV off on average (8% of the insulator's calculated gap), mostly too low. That missed our marks, but beat predicting no change between like cases. Against 36 measured valence offsets at insulators, HSE06 was 0.73 eV off on average (36% of their size), mostly too low. That missed our marks, but beat predicting no change between like cases. HSE06's isotropic hyperfine couplings were a median of 22% from 9 measured ones. That missed our marks, but beat predicting no change between like cases. For amorphous SiO₂ on amorphous InGaZnO₄ (model 2), the HSE06 barrier for holes from amorphous InGaZnO₄ into amorphous SiO₂, as a mean over its interfaces, is 0.48 eV (30%) under one laboratory's measurement."], "members": [{"member": "at a depth of -0.5 Å (O186, which was bonded to one In, one Si and one Zn)", "note": "At mid-gap HSE06 has the charge +2 when bare, and 0 with the passivant. Bare: In HSE06's charge +2, +1 and 0 the atoms that have moved or rebonded reach nearly or right across the cell, so that form may need its own periodic images. Bare: In HSE06 these atoms have left their sites in the clean stack, by up to 2.2 Å: in charge +2, Si157; in charge +1 and 0, Zn44 and Si157. The energies and levels of such a charge include that rearrangement. Bare: In HSE06's charge +2, +1 and 0 the stack has rebonded well beyond the defect, and an atom over 5 Å away has moved by over 1 Å. Its energy and levels include that rearrangement. With the passivant: In charge 0 the atoms ended in different forms in HSE06 and r²SCAN, so part of their difference is one of structure.", "HSE06": 7.53, "HISS": 7.53, "r²SCAN": 8.79}, {"member": "at a depth of 0.4 Å (O241, which was bonded to two In and one Si)", "note": "At mid-gap HSE06 has the charge +2 when bare, and 0 with the passivant. Bare: In HSE06 these atoms have left their sites in the clean stack, by up to 2.8 Å: in charge +2, +1 and 0, In28. The energies and levels of such a charge include that rearrangement. Bare: In HSE06's charge +2 the stack has rebonded well beyond the defect, and an atom over 5 Å away has moved by over 1 Å. Its energy and levels include that rearrangement. ", "HSE06": 8.95, "HISS": 9.1, "r²SCAN": 9.91}, {"member": "at a depth of 1.7 Å (O204, which was bonded to two Si)", "note": "At mid-gap HSE06 has the charge +2 when bare, and 0 with the passivant. Bare: In HSE06's charge +2 and +1 the atoms that have moved or rebonded reach nearly or right across the cell, so that form may need its own periodic images. Bare: In r²SCAN charge +1 lies 0.48 eV lower, by its relaxation alone, once the defect has moved to a site nearby, which isn't counted here. Bare: In HSE06 charge +2 lies 0.31 eV lower, by its relaxation alone, once the defect has moved to a site nearby, which isn't counted here. Bare: In HSE06 these atoms have left their sites in the clean stack, by up to 1.8 Å: in charge +2 and +1, O234. The energies and levels of such a charge include that rearrangement. Bare: In charge +2 the atoms ended in different forms in HSE06 and r²SCAN, so part of their difference is one of structure. Bare: In HSE06's charge +1 the stack has rebonded well beyond the defect, and an atom over 5 Å away has moved by over 1 Å. Its energy and levels include that rearrangement.", "HSE06": 9.96, "HISS": 10.11, "r²SCAN": 10.76}, {"member": "at a depth of 5.7 Å (O130, which was bonded to two Si)", "note": "At mid-gap HSE06 has the charge +2 when bare, and 0 with the passivant.", "HSE06": 9.84, "HISS": 10.14, "r²SCAN": 10.95}], "agreement": {"margin": 0.05, "all methods": {"on_each_member's_sign": {"agree": 4, "disagree": 0}, "on_each_pair's_order": {"agree": 5, "disagree": 1}}, "HISS against HSE06": {"on_each_member's_sign": {"agree": 4, "disagree": 0}, "on_each_pair's_order": {"agree": 5, "disagree": 0, "too_close_to_tell": 1}, "mean_difference": 0.15, "mean_absolute_difference_as_percent_of_the_mean_size": 1.7, "mean_absolute_difference_in_changes_between_members_as_percent_of_their_mean_size": 11.0}, "r²SCAN against HSE06": {"on_each_member's_sign": {"agree": 4, "disagree": 0}, "on_each_pair's_order": {"agree": 5, "disagree": 1}, "mean_difference": 1.03, "mean_absolute_difference_as_percent_of_the_mean_size": 11.4, "mean_absolute_difference_in_changes_between_members_as_percent_of_their_mean_size": 18.7}}}, {"quantity": "the energy that passivation takes up, in eV, with atoms exchanged with their elements and the Fermi level at mid-gap in amorphous InGaZnO₄", "methods_and_checks": ["Plane-wave PAW DFT, with waves that fade out about a cutoff of 510 eV and end at 561, the one k-point (¼, ¼, ¼) and 0.01 eV of Gaussian smearing. The meta-GGA r²SCAN and the screened hybrid HSE06 each relaxed all the atoms, at a fixed lattice. The learned potential PET-MAD proposed the forms. Each defect is in its lowest held charge, and a group such as OH is whole unless a note says otherwise. A layer's band edges are calculated apart, in the same functional on a k-mesh, and lined up by the potential at its inner atoms. They are the bulk material's, and lack a thin layer's confinement, though a monolayer's are those of the lone sheet. A crystal's have r²SCAN's shift from spin–orbit coupling, which nothing else has, and a glass's lie in the tails of its bands. Against 10 measured activation energies of H₂'s reaction with dangling bonds and of the H's loss, with zero-point terms, HSE06 was 0.35 eV off on average (16% of their size). That missed our marks, but beat predicting no change between like cases. The others' mean misses were: HISS 0.36 eV (17%), r²SCAN 0.39 eV (18%). At the Si and Ge of a channel, its barriers counted from H₂ in the gas were on average 0.33 eV too low (21%), and its energies to free an H atom 0.48 eV too high (18%). Some of the measured barriers count from H₂ dissolved in the oxide, which could move that first error by 0.1 eV (6%) either way. Those are all in Si, SiGe, SiC or SiO₂, and no other material's, passivant's or step's energy was checked. r²SCAN's anharmonic X–H stretches were on average 2.6% from 12 measured ones, some of them on free surfaces. That failed our check, as it did no better between like cases than predicting no change. Against 10 measured levels of dangling bonds at Si and SiC under SiO₂, HSE06 was 0.58 eV off on average (28% of the gap). That failed our check, as it did no better between like cases than predicting no change. On Si its +1/0 levels were on average 0.31 eV too low (28%), and its 0/−1 levels 0.13 eV too high (12%). On SiC those of a C adatom over a second-layer C, which may not be the measured centre, were 2.01 eV too high (62%). Against 46 measured levels of main-group defects in bulk crystals, placed in the middle of such stacks' channels, HSE06 gave a value for 43, and was 0.13 eV off on average (7% of the gap). That missed our marks, but beat predicting no change between like cases. Against 24 measured levels of transition metals placed likewise, HSE06 was 0.18 eV off on average (13% of the gap). That passed our check. Against 9 measured levels in insulators, which are less surely assigned, HSE06 gave a value for 7, and was 0.54 eV off on average (8% of the insulator's calculated gap), mostly too low. That missed our marks, but beat predicting no change between like cases. Against 36 measured valence offsets at insulators, HSE06 was 0.73 eV off on average (36% of their size), mostly too low. That missed our marks, but beat predicting no change between like cases. HSE06's isotropic hyperfine couplings were a median of 22% from 9 measured ones. That missed our marks, but beat predicting no change between like cases. For amorphous SiO₂ on amorphous InGaZnO₄ (model 2), the HSE06 barrier for holes from amorphous InGaZnO₄ into amorphous SiO₂, as a mean over its interfaces, is 0.48 eV (30%) under one laboratory's measurement."], "members": [{"member": "at a depth of -0.5 Å (O186, which was bonded to one In, one Si and one Zn)", "note": "At mid-gap HSE06 has the charge +2 when bare, and 0 with the passivant. Bare: In HSE06's charge +2, +1 and 0 the atoms that have moved or rebonded reach nearly or right across the cell, so that form may need its own periodic images. Bare: In HSE06 these atoms have left their sites in the clean stack, by up to 2.2 Å: in charge +2, Si157; in charge +1 and 0, Zn44 and Si157. The energies and levels of such a charge include that rearrangement. Bare: In HSE06's charge +2, +1 and 0 the stack has rebonded well beyond the defect, and an atom over 5 Å away has moved by over 1 Å. Its energy and levels include that rearrangement. With the passivant: In charge 0 the atoms ended in different forms in HSE06 and r²SCAN, so part of their difference is one of structure.", "HSE06": -5.97, "HISS": -6.23, "r²SCAN": -7.08}, {"member": "at a depth of 0.4 Å (O241, which was bonded to two In and one Si)", "note": "At mid-gap HSE06 has the charge +2 when bare, and 0 with the passivant. Bare: In HSE06 these atoms have left their sites in the clean stack, by up to 2.8 Å: in charge +2, +1 and 0, In28. The energies and levels of such a charge include that rearrangement. Bare: In HSE06's charge +2 the stack has rebonded well beyond the defect, and an atom over 5 Å away has moved by over 1 Å. Its energy and levels include that rearrangement. ", "HSE06": -7.4, "HISS": -7.81, "r²SCAN": -8.2}, {"member": "at a depth of 1.7 Å (O204, which was bonded to two Si)", "note": "At mid-gap HSE06 has the charge +2 when bare, and 0 with the passivant. Bare: In HSE06's charge +2 and +1 the atoms that have moved or rebonded reach nearly or right across the cell, so that form may need its own periodic images. Bare: In r²SCAN charge +1 lies 0.48 eV lower, by its relaxation alone, once the defect has moved to a site nearby, which isn't counted here. Bare: In HSE06 charge +2 lies 0.31 eV lower, by its relaxation alone, once the defect has moved to a site nearby, which isn't counted here. Bare: In HSE06 these atoms have left their sites in the clean stack, by up to 1.8 Å: in charge +2 and +1, O234. The energies and levels of such a charge include that rearrangement. Bare: In charge +2 the atoms ended in different forms in HSE06 and r²SCAN, so part of their difference is one of structure. Bare: In HSE06's charge +1 the stack has rebonded well beyond the defect, and an atom over 5 Å away has moved by over 1 Å. Its energy and levels include that rearrangement.", "HSE06": -8.41, "HISS": -8.81, "r²SCAN": -9.05}, {"member": "at a depth of 5.7 Å (O130, which was bonded to two Si)", "note": "At mid-gap HSE06 has the charge +2 when bare, and 0 with the passivant.", "HSE06": -8.29, "HISS": -8.85, "r²SCAN": -9.24}], "agreement": {"margin": 0.05, "all methods": {"on_each_member's_sign": {"agree": 4, "disagree": 0}, "on_each_pair's_order": {"agree": 5, "disagree": 1}}, "HISS against HSE06": {"on_each_member's_sign": {"agree": 4, "disagree": 0}, "on_each_pair's_order": {"agree": 5, "disagree": 0, "too_close_to_tell": 1}, "mean_difference": -0.408, "mean_absolute_difference_as_percent_of_the_mean_size": 5.4, "mean_absolute_difference_in_changes_between_members_as_percent_of_their_mean_size": 11.1}, "r²SCAN against HSE06": {"on_each_member's_sign": {"agree": 4, "disagree": 0}, "on_each_pair's_order": {"agree": 5, "disagree": 1}, "mean_difference": -0.875, "mean_absolute_difference_as_percent_of_the_mean_size": 11.6, "mean_absolute_difference_in_changes_between_members_as_percent_of_their_mean_size": 19.0}}}]}